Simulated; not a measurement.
{"formula": "WO(PO4)", "space_group": "P2_12_12_1", "property": "relaxed structure and formation energy", "method": {"name": "r²SCAN+U (U = 3 eV on W)", "program": "dft", "known_error": "On oxides and halides with a U in our tests, it missed measured formation enthalpies by 0.03 eV per atom and volumes by 1% on average. Its competing phases and elements may have used one too. Put on one zero, their energies agreed within 0.13 meV per atom in nine of ten, but about one magnetic run in fifty ended in another state."}, "notes": ["A learned potential took the relaxation's first steps, and DFT finished it. No distortion of lower symmetry was looked for, except any that an order of spins or orbitals brings, so the crystal may be unstable against one.", "The values with spin–orbit coupling rest on a further run, with no atom moved and the spins started along c. All the others leave it out.", "The hull is built from a list of measured and predicted phases of these elements, in the same method. Most of those were relaxed by a learned potential and then loosely by DFT, which in a few left the potential's cell as it was.", "The energies of the metals with a U, and of O₂, F₂ and Cl₂, each have a shift that is fitted to measured formation enthalpies.", "A label such as O1 counts that element's sites, in the structure's order.", "The formation energy is relative to W's fitted energy, black P (measured enthalpies usually start from red P or else from white P, which lies higher) and O₂'s fitted energy.", "The formation energy isn't corrected for spin–orbit coupling.", "The gap in r²SCAN+U may be too narrow, but a U on Mo or W can also open a gap in a crystal that is really a metal.", "The magnetic orders were compared without spin–orbit coupling, which is strong on W, and can change which is lowest.", "r²SCAN+U can choose the wrong magnetic order, or give one to a crystal that really has none.", "A U can give moments to a compound with one d electron that really has none, as it does the metal SrVO₃, and VO₂, whose ions really pair.", "With a U, an order of the d orbitals can distort a crystal far more than it really does."], "caution": "Some of these results are doubtful; see the notes after them.", "values": {"formation_energy_eV_per_atom": -2.329, "energy_above_hull_meV_per_atom": 0, "band_gap_eV": 1.03, "gap_is_direct": false, "least_direct_gap_eV": 1.06, "density_g_per_cm3": 5.05, "volume_Å3_per_atom": 13.84, "magnetic_order": "ferromagnetic", "kind_of_order_is_decided_in_this_method": true, "net_moment_μB_per_formula_unit": 1.0, "band_gap_with_spin_orbit_eV": 1.02, "dimensions_of_bonding": 3, "is_polar": false, "nearest_neighbours_Å": {"P–O": 1.52, "W–O": 1.78}, "neighbours": {"W": "6 O at 1.78 to 2.00 Å [WO₆ octahedron, uneven bonds, angles 86 to 94°]", "P": "4 O (2 at 1.52, 1 at 1.53 and 1 at 1.54 Å)", "O1": "2 W at 1.78 and 1.99 Å (165° apart)", "O2, O3, O4 and O5": "1 P at 1.52 to 1.54 Å and 1 W at 1.97 to 2.00 Å (P–O–W 145 to 167°)"}, "shortest_distances_of_other_pairs_Å": {"W–W": 3.74}, "lowest_mixture_of_other_formulas": [{"formula": "W2(PO4)3", "space_group": "R-3", "share_of_atoms": 0.607, "formation_energy_eV_per_atom": -2.326, "structure_is_from": "the Materials Project"}, {"formula": "W2O4(PO4)", "space_group": "P2_12_12_1", "share_of_atoms": 0.393, "formation_energy_eV_per_atom": -2.293, "structure_is_from": "the Materials Project"}], "energy_above_that_mixture_meV_per_atom": -16}, "measured": ["Measured on PWO5 (Pna21): volume 13.67 Å³/atom (diffraction)."], "structure": {"cell": {"a": 5.197, "b": 6.65, "c": 11.21}, "sites": [["W", "4a", 0.2484, 0.079, 0.0636], ["P", "4a", 0.2343, 0.7201, 0.8433], ["O", "4a", 0.0166, 0.2753, 0.9841], ["O", "4a", 0.0332, 0.1245, 0.6482], ["O", "4a", 0.0648, 0.429, 0.3914], ["O", "4a", 0.2014, 0.2384, 0.2133], ["O", "4a", 0.2457, 0.915, 0.914]], "relaxed_in": "r²SCAN+U (U = 3 eV on W)", "before_relaxation": {"source": "a calculated one from the Materials Project", "space_group": "Pnma", "cell": {"a": 11.461, "b": 5.435, "c": 6.664}, "sites": [["W", "4c", 0.0617, 0.25, 0.172], ["P", "4c", 0.3442, 0.25, 0.9722], ["O", "4a", 0, 0, 0], ["O", "4c", 0.2123, 0.25, 0.0087], ["O", "4c", 0.4114, 0.25, 0.1709], ["O", "8d", 0.1265, 0.5172, 0.3491]]}}, "notes_on_the_results": {"notes": ["The crystal's relaxation began in space group Pnma with 28 atoms in the primitive cell, and didn't keep that symmetry.", "Through its 6 O, W shares corners with 2 W (W–O–W 165°) and 4 P. Through its 4 O, P shares corners with 4 W.", "Another structure of this formula, a measured one (COD 1530973) in space group Pna2_1, lies 6 meV per atom above the crystal.", "Occupations of the d shells' natural orbitals, out of 1 for each spin, with U = 3 eV on W: W, majority 0.94, 0.39, 0.37, 0.32, 0.29 and minority 0.35, 0.31, 0.25 × 2, 0.17.", "The electrons with a U may settle in several states, and this is the lowest that a search found in this cell. The orbitals with a U have less symmetry than the starting structure, and the atoms were free to follow.", "The band gap is indirect, from the zone-boundary point k = (0, 0.5, 0) to Γ. Both edges of the gap belong to the majority spin. The least direct gap within one spin lies at the zone-boundary point k = (0, 0.5, 0). Here k is in the reciprocal axes of the conventional cell."]}, "run_times": {"relaxation_and_ground_state": ["The learned potential PET-MAD, first guess at the structure, which DFT may not use (28 atoms): 12 s on 4 vCPUs (Intel Xeon).", "r²SCAN+U single point, 2 runs (28 atoms, 24 k-points, spin-polarised): 42 to 54 s each on 4 vCPUs (AMD EPYC).", "r²SCAN+U search for the lowest filling of the orbitals, 3 runs (28 atoms, spin-polarised, light settings): from 20 s (6 k-points) to 9.6 min (8 k-points) on 4 vCPUs (AMD EPYC), summing to 12 min.", "r²SCAN+U single point, 5 runs (28 atoms): from 22 s (24 k-points, light settings) to 54 s (24 k-points, spin-polarised) on 4 vCPUs (AMD EPYC), summing to 2.7 min.", "r²SCAN+U single point, 20 runs (spin-polarised): from 13 s (28 atoms, 24 k-points, light settings) to 3.1 min (56 atoms, 72 k-points) on 16 vCPUs (AMD EPYC), summing to 9.8 min.", "r²SCAN+U relaxation, 7 runs (spin-polarised): from 23 s (28 atoms, 24 k-points, 2 steps) to 2.8 min (56 atoms, 72 k-points, 3 steps) on 16 vCPUs (AMD EPYC), summing to 9.7 min.", "r²SCAN+U single point with band energies, 4 runs (28 atoms, spin-polarised): from 24 s (18 k-points, bands at 18 k-points) to 86 s (144 k-points, bands at 79 k-points) on 16 vCPUs (AMD EPYC), summing to 3.9 min.", "r²SCAN+U+SOC single point with band energies (28 atoms, 18 k-points, bands at 18 k-points): 2.8 min on 16 vCPUs (AMD EPYC).", "Together these used 8.1 vCPU-hours."]}}